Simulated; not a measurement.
{"title": "Diffusion of In through Ta₂AlC, by Al vacancies", "series": ["Guests in Ta₂AlC, on the Al site", "In in conducting carbides, on a metal's site"], "method": "Plane-wave PAW DFT in our DFT code, in a neutral periodic cell of the ideal crystal, of fixed size, at 0 K, with no zero-point energy or spin–orbit coupling. The learned potential PET-OMat-S 1.0 proposed starting structures, and gives none of the values. r²SCAN relaxed them with quicker settings: a 2×2×2 k-mesh, a smearing of 0.2 eV, coarser grids, larger cores for a host's late metals, and plane waves that fade out around 390 eV. r²SCAN's energies are single points at those structures, on a 6×6×5 mesh (interpolated from a coarser one) with that cutoff at 390 eV and a search for lower electronic and magnetic states, and are extrapolated from a smearing of 0.1 eV to none. PBEsol, RPBE and optB86b-vdW gave single points on the coarse mesh, with spin only where r²SCAN has moments and with those structures stretched to each one's own lattice, and take r²SCAN's correction for the mesh. Tantalum has 13 valence electrons.", "search": "The potential found 10 forms and tried 39 paths between them. r²SCAN then made 13 relaxations, screened the saddles that could matter by single points, and made 5 climbing-image elastic bands, from bent starts. No saddle's vibrations were calculated. The search allows one vacancy, within 6.1 Å of the guest, and at most one host atom on a wrong site, so it leaves out clusters of vacancies. This is diffusion through the perfect lattice, while in a real film grain boundaries are often much faster.", "definitions": "The migration barrier is the highest saddle of the lowest path found on which the guest can travel without end, over the defect's lowest form. The pair has to travel as a whole, so the vacancy must also get round the guest, or leave it and come back. A binding energy is positive where the two attract. The activation energies are the highest saddle over the lone guest on its site, with and without the cost of making the vacancy, and hold at low temperature while few guests are paired. But where a vacancy costs less than the binding energy, most guests on these sites are paired in equilibrium, so the one with equilibrium vacancies counts from the pair, and equals the migration barrier. Clusters aren't allowed for. A guest that prefers another sort of site has to pay that difference too. A removed host atom joins its own pure element (body-centred cubic Ta; face-centred cubic Al; diamond), so energies for different sites aren't for one equilibrium. A relaxation volume is by how much the defect would swell the crystal at a fixed shape (which the bulk modulus also assumes), and directions are on the conventional cell's three axes.", "known_errors": "Against measurements, the main method's activation energies with equilibrium vacancies, taken at a pure element's chemical potential or midway between the two and not at these records' narrower limits, were 51% off on average (2.25 eV, and at worst 101% too high, for Mo in MoSi₂) for 10 cases in TiC, ZrC, NbC, NiAl, MoSi₂, TiSi₂, CoSi₂ and TiN, and 9 were too high. That misses our mark for the values. The other functionals erred alike. The cell's size and the search's limits explain a part. The rest, which wasn't tested, is probably that real samples are off stoichiometry, and diffuse by clusters of defects or along boundaries. So diffusion in a real film may be many decades faster. The barrier wasn't checked apart from the other terms. In tests, a final mesh 1.6 times as dense moved 9 barriers by 0.01 eV on average (0.4% of their size, and 0.03 eV at most), and 21 vacancies' formation energies by 0.03 eV on average (1.4% of their size, and 0.13 eV at most). Cells of twice the size moved 14 barriers by 0.09 eV on average (3.0% of their size, and 0.39 eV at most), and 12 vacancies' formation energies by 0.07 eV on average (2.3% of their size, and 0.29 eV at most). VASP in our DFT code's place moved 7 barriers by 0.01 eV on average (0.3% of their size, and 0.02 eV at most), and 4 vacancies' formation energies by 0.01 eV on average (0.3% of their size, and 0.02 eV at most). The search can miss a lower path or form. Of 53 routes that a test searched again, twice as hard and with other potentials, 4 ended with a saddle or a resting form over 0.1 eV lower, and 2 with one that much higher, by up to 23% of the barrier. Binding energies are less sure in proportion. The denser mesh moved 7 of them by 0.03 eV on average (9% of their size, and 0.06 eV at most), and the larger cells moved 10 by 0.04 eV (10%, and 0.14 eV at most).", "host": {"name": "Ta₂AlC", "structure": "layered MAX phase", "space_group": "P6_3/mmc (194)", "r²SCAN lattice constants, Å": [3.076, 3.076, 13.93], "r²SCAN bulk modulus, GPa": 205, "supercell": "128 sites, at least 12.3 Å from their images", "formation energy, eV per atom": {"r²SCAN": -0.62, "PBEsol": -0.58, "RPBE": -0.56, "optB86b-vdW": -0.57}}, "values": {"migration barrier, eV": {"r²SCAN": 0.67, "PBEsol": 0.68, "RPBE": 0.64, "optB86b-vdW": 0.65}, "vacancy's formation energy, eV": {"against pure Al": {"r²SCAN": 2.94, "PBEsol": 3.01, "RPBE": 2.71, "optB86b-vdW": 2.92}}, "activation energy with equilibrium vacancies, eV": {"against pure Al": {"r²SCAN": 3.48, "PBEsol": 3.58, "RPBE": 3.23, "optB86b-vdW": 3.45}}, "binding energy of the lowest pair, eV": {"r²SCAN": 0.12, "PBEsol": 0.12, "RPBE": 0.12, "optB86b-vdW": 0.11}, "activation energy at a fixed concentration of vacancies, eV": {"r²SCAN": 0.54, "PBEsol": 0.57, "RPBE": 0.52, "optB86b-vdW": 0.54}, "r²SCAN binding energy of a pair 5.33 Å apart, eV": 0.04, "the path's highest hop that moves the guest": {"in which": "the guest moves 2.75 Å", "its top over the lowest pair, eV": {"r²SCAN": 0.55, "PBEsol": 0.59, "RPBE": 0.55, "optB86b-vdW": 0.57}}, "directions": "That barrier is for travel within the (0 0 1) plane or any equivalent. No way in all three dimensions was established. A vacancy that goes further than 6.1 Å from the guest wasn't tried, and might open more directions at that barrier.", "agreement": "r²SCAN, PBEsol, RPBE and optB86b-vdW put the migration barrier from 0.64 to 0.68 eV, a spread of 6% of r²SCAN's value."}, "rates": {"about": "Each is log₁₀ of a rate in s⁻¹, as ν exp(−E/kT) with that functional's energy. ν is 3.8 THz, the frequency in a sine-shaped well of the limiting hop's r²SCAN height, length and mass. That leaves out the entropy and the number of equivalent hops, which can add two or more decades, and an error of 0.1 eV is 0.75 decades at 400 °C.", "one pair's passages over the highest saddle": {"100 °C": {"r²SCAN": 3.6, "PBEsol": 3.4, "RPBE": 3.9, "optB86b-vdW": 3.9}, "400 °C": {"r²SCAN": 7.6, "PBEsol": 7.5, "RPBE": 7.8, "optB86b-vdW": 7.7}, "800 °C": {"r²SCAN": 9.5, "PBEsol": 9.4, "RPBE": 9.6, "optB86b-vdW": 9.5}}}, "the lowest form, in r²SCAN": {"form": "The guest is on a site of Al, 0.16 Å from its centre. Empty site: Al (2.9 Å from the guest).", "guest's nearest atoms' distances, Å": {"Ta": [2.83, 2.83, 2.89, 2.89, 2.97, 2.97], "Al": [2.99, 3.04, 3.17, 3.18, 3.26]}, "guest's moment, μB": 0.0, "relaxation volume, Å³": 4.2, "atoms around the guest (x y z from it, Å)": "Ta 1.48 0.75 2.29; Ta 1.48 0.75 -2.29; Ta -1.63 0.76 -2.26; Ta -1.64 0.76 2.26; Ta -0.09 -1.94 2.24; Ta -0.08 -1.94 -2.24; Al 2.98 -0.06 0.00; Al -1.60 2.59 0.00; Al -3.17 -0.12 0.00; Al 1.45 -2.83 0.00; Al -1.62 -2.82 0.00"}, "the highest saddle, in r²SCAN": {"on a hop in which": "an atom of Al moves 2.88 Å", "that atom's nearest atoms' distances, Å": {"Al": [2.56, 2.88], "Ta": [2.65, 2.65, 3.01, 3.01, 3.02, 3.02]}, "guest's nearest atoms' distances, Å": {"Ta": [2.83, 2.83, 2.89, 2.89, 2.96, 2.96], "Al": [2.99, 3.08, 3.15, 3.18, 3.19]}, "guest's moment, μB": 0.0, "relaxation volume, Å³": 6.0, "atoms around the guest (x y z from it, Å)": "Ta 1.49 0.77 -2.28; Ta 1.49 0.77 2.28; Ta -1.62 0.77 2.26; Ta -1.62 0.77 -2.26; Ta -0.07 -1.93 -2.25; Ta -0.06 -1.93 2.25; Al 2.99 -0.06 0.00; Al -1.53 2.67 0.00; Al -3.15 -0.10 0.00; Al 1.48 -2.81 0.00; Al -1.58 -2.78 0.00"}, "path": {"about": "Energies here are r²SCAN's with the quicker settings, over form A, which is the lowest with the final ones. These hops can be repeated without end, and each round advances the guest by 2.66 Å along [2 1 0] on average.", "forms": {"A": {"energy, eV": 0.0, "form": "The guest is on a site of Al, 0.16 Å from its centre. Empty site: Al (2.9 Å from the guest)."}, "B": {"energy, eV": 0.11, "form": "The guest is on a site of Al, 0.02 Å from its centre. Empty site: Al (5.3 Å from the guest)."}}, "hops": [{"from": "A", "to": "B", "in which": "an atom of Al moves 2.88 Å", "top, eV": 0.67}, {"from": "B", "to": "A", "in which": "an atom of Al moves 2.88 Å", "top, eV": 0.67}, {"from": "A", "to": "A", "in which": "an atom of Al moves 2.93 Å", "top, eV": 0.59}, {"from": "A", "to": "A", "in which": "the guest moves 2.75 Å", "top, eV": 0.55}]}, "run_times": ["r²SCAN relaxation of the perfect supercell, in our DFT code (128 atoms): 80 s on 16 vCPUs (AMD EPYC).", "r²SCAN single points at the full cutoff, on the fine mesh with a search for lower electronic states, and on the coarse mesh, in our DFT code, 2 runs (127 to 128 atoms): 468 to 488 s each on 32 vCPUs (AMD EPYC).", "single points in PBEsol, RPBE, optB86b-vdW, in our DFT code, 2 runs (127 to 128 atoms): 179 to 204 s each on 8 vCPUs (AMD EPYC, Intel Xeon).", "relaxations of a reference crystal or molecule in each functional, in our DFT code, 10 runs (1 to 8 atoms): 4 to 43 s each on 8 vCPUs (AMD EPYC, Intel Xeon).", "a search for forms and paths with the learned potential PET-OMat-S 1.0, which only proposes structures (127 atoms): 716 s on 8 vCPUs (AMD EPYC).", "a stretch of the search for the lowest path, which is many r²SCAN relaxations and elastic bands, in our DFT code (127 atoms): 132 s on one H100.", "r²SCAN single points at the full cutoff, on the fine mesh with a search for lower electronic states, and on the coarse mesh, in our DFT code, 6 runs (127 to 128 atoms): 31 to 37 s each on one H100.", "single points in PBEsol, RPBE, optB86b-vdW, in our DFT code, 2 runs (127 to 128 atoms): 11 to 32 s each on one H100.", "a search for single sites' forms with the learned potential PET-OMat-S 1.0, which only proposes structures, 2 runs (127 to 128 atoms): 61 to 206 s each on 4 vCPUs (AMD EPYC, Intel Xeon).", "r²SCAN relaxations of one site, in our DFT code, 2 runs (127 to 128 atoms): 93 to 257 s each on 8 vCPUs (AMD EPYC, AMD EPYC 9755)."]}